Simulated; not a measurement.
{"formula": "LaNi2Cu10", "space_group": "Fmmm", "property": "plasma frequency and Fermi velocity", "method": {"name": "r²SCAN", "program": "The DFT code and BoltzTraP2 26.3.1", "known_error": "In our tests on 28 metals, its plasma frequencies missed the measured ones by 13% in the median and were mostly too high, most of all in the magnets Fe and FeSn, at 1.7 and 2.6 times the measured."}, "notes": ["BoltzTraP2 interpolated the bands from 3900 irreducible k-points. The sums over the Fermi surface are at 300 K, without spin–orbit coupling. The plasma frequency is Drude's, unscreened. All electrons are taken to have one mean free path λ, which isn't calculated. Correlations that make electrons heavier are left out."], "structure": {"cell": {"a": 4.801, "b": 11.871, "c": 11.961}, "sites": [["La", "4a", 0, 0, 0], ["Ni", "8e", 0.25, 0.25, 0], ["Cu", "8d", 0.25, 0, 0.25], ["Cu", "16m", 0, 0.1172, 0.384], ["Cu", "16m", 0, 0.1799, 0.1762]], "relaxed_in": "r²SCAN", "starting_structure": "a calculated one from the Alexandria database"}, "values": {"plasma_frequency_eV": 3.97, "rms_fermi_velocity_1e5_m_per_s": 3.89, "resistivity_times_mean_free_path_1e-16_ohm_m2": 13.3, "lowest_plasma_frequency_eV": 3.66, "highest_plasma_frequency_eV": 4.46, "resistivity_times_mean_free_path_along_best_axis_1e-16_ohm_m2": 11.0, "resistivity_times_mean_free_path_along_worst_axis_1e-16_ohm_m2": 15.3}, "ground_state": {"method": "r²SCAN", "program": "dft", "energy_above_hull_meV_per_atom": 43, "magnetic_order": "none"}, "notes_on_the_results": {"notes": ["The plasma frequency is 4.46 eV along c, 3.76 along b and 3.66 along a, with a root mean square of 3.97. On their own k-mesh, these sums have 0.52 states per eV and atom at the Fermi level.", "The resistivity times λ is 11.0 × 10⁻¹⁶ Ω m² along c, 14.4 along a and 15.3 along b, with a harmonic mean of 13.3."]}, "run_times": {"this_property": ["r²SCAN single point with band energies, 17 runs (13 atoms, 256 k-points): from 10 s (bands at 99 k-points) to 39 s (bands at 557 k-points) on 16 vCPUs, summing to 6.3 min.", "BoltzTraP2, band interpolation and Boltzmann transport, 4 runs (13 atoms, 7 bands): from 4 s (99 irreducible k-points) to 11 s (1,408 irreducible k-points) on 4 vCPUs (Intel Xeon), summing to 25 s.", "BoltzTraP2, band interpolation and Boltzmann transport (13 atoms, 7 bands, 3,900 irreducible k-points): 72 s on 32 vCPUs (AMD EPYC).", "Together these used 2.3 vCPU-hours."]}}